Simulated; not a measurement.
{"formula": "MnCr3Se8", "space_group": "R-3m", "property": "shifts of the vibrations at Γ with pressure", "method": {"name": "harmonic modes at Γ, from force constants by displacements in r²SCAN+rVV10, in cells with 2% less and more volume, with the shape and atoms relaxed, in the same magnetic order", "program": "The DFT code, with our own scripts for the modes and their slopes", "known_error": "In our only test on a metal, Sb, the slope was nearly twice the measured one, while in 14 insulators without moments, half of 62 measured slopes, all under 10 cm⁻¹ per GPa, were met within 0.4."}, "notes": ["A Grüneisen parameter is −d ln ν/d ln V, and a slope is that times the frequency over the bulk modulus, both at zero pressure and 0 K.", "In our tests, two codes' Grüneisen parameters differed by up to 0.15 for lines above 170 cm⁻¹, and mostly by up to 0.4 for those from 90 to 150, and none under 90 was compared. For a line near 90 cm⁻¹ that pressure softens fast, they were −5.9 and −4.4.", "In our tests on 20 non-magnetic metals in r²SCAN, 1.5 times the k-points along each axis changed the highest line's Grüneisen parameter by 3% or less in 18, and by 10 and 14% in the other two.", "The k-points can move a metal's low modes far: in our tests a denser mesh raised one by half in one metal, and made a large imaginary one real in another.", "Wavevectors q are in the reciprocal axes of the conventional cell.", "The remaining notes are on the crystal's structure and ground state.", "Without a U, r²SCAN+rVV10 can turn an insulating sulfide or selenide with moments into a metal, as r²SCAN did GaV₄S₈ in our tests, though most such metals had no gap in HSE06 either.", "r²SCAN+rVV10 can give a metal moments that are too large, or that the real one lacks, and can choose the wrong order."], "caution": "Some of these results are doubtful; see the notes after them.", "structure": {"cell": {"a": 6.996, "c": 17.805}, "sites": [["Mn", "3a", 0, 0, 0], ["Cr", "9e", 0.5, 0, 0], ["Se", "6c", 0, 0, 0.2517], ["Se", "18h", 0.1655, 0.8345, 0.0812]], "relaxed_in": "r²SCAN+rVV10", "starting_structure": "a calculated one from the Alexandria database"}, "values": {"highest_mode_slope_cm-1_per_GPa": 4.8, "highest_mode_gruneisen_parameter": 0.72, "least_gruneisen_parameter_of_modes_from_50_cm-1": 0.5, "modes": [{"frequency_cm-1": 59, "symmetry": "A2u", "allowed_in": "infrared", "gruneisen_parameter": 4.8, "slope_cm-1_per_GPa": 7.1, "kinetic_energy_and_motion": "Se 65%, Cr 33%"}, {"frequency_cm-1": 83, "symmetry": "Eu", "allowed_in": "infrared", "gruneisen_parameter": 1.3, "slope_cm-1_per_GPa": 2.6, "kinetic_energy_and_motion": "Se 69%, Cr 28%"}, {"frequency_cm-1": 99, "symmetry": "Eu", "allowed_in": "infrared", "gruneisen_parameter": 0.9, "slope_cm-1_per_GPa": 2.2, "kinetic_energy_and_motion": "Se 74%, Cr 18%"}, {"frequency_cm-1": 109, "symmetry": "A1u", "allowed_in": "neither Raman nor infrared", "gruneisen_parameter": 0.5, "slope_cm-1_per_GPa": 1.3, "kinetic_energy_and_motion": "Se 78%, Cr 22%"}, {"frequency_cm-1": 110, "symmetry": "A2u", "allowed_in": "infrared", "gruneisen_parameter": 0.6, "slope_cm-1_per_GPa": 1.7, "kinetic_energy_and_motion": "Se 66%, Mn 19%"}, {"frequency_cm-1": 129, "symmetry": "Eu", "allowed_in": "infrared", "gruneisen_parameter": 0.5, "slope_cm-1_per_GPa": 1.6, "kinetic_energy_and_motion": "Se 69%, Cr 25%"}, {"frequency_cm-1": 142, "symmetry": "Eg", "allowed_in": "Raman", "gruneisen_parameter": 0.6, "slope_cm-1_per_GPa": 2.0, "kinetic_energy_and_motion": "Se 100%"}, {"frequency_cm-1": 144, "symmetry": "Eg", "allowed_in": "Raman", "gruneisen_parameter": 0.8, "slope_cm-1_per_GPa": 2.7, "kinetic_energy_and_motion": "Se 100%"}, {"frequency_cm-1": 148, "symmetry": "A2g", "allowed_in": "neither Raman nor infrared", "gruneisen_parameter": 0.7, "slope_cm-1_per_GPa": 2.6, "kinetic_energy_and_motion": "Se 100%"}, {"frequency_cm-1": 157, "symmetry": "A1g", "allowed_in": "Raman", "gruneisen_parameter": 0.8, "slope_cm-1_per_GPa": 2.9, "kinetic_energy_and_motion": "Se 100%"}, {"frequency_cm-1": 158, "symmetry": "Eg", "allowed_in": "Raman", "gruneisen_parameter": 0.7, "slope_cm-1_per_GPa": 2.7, "kinetic_energy_and_motion": "Se 100%"}, {"frequency_cm-1": 172, "symmetry": "A1g", "allowed_in": "Raman", "gruneisen_parameter": 0.73, "slope_cm-1_per_GPa": 3.1, "kinetic_energy_and_motion": "Se 100%"}, {"frequency_cm-1": 181, "symmetry": "Eg", "allowed_in": "Raman", "gruneisen_parameter": 0.83, "slope_cm-1_per_GPa": 3.8, "kinetic_energy_and_motion": "Se 100%"}, {"frequency_cm-1": 187, "symmetry": "A1g", "allowed_in": "Raman", "gruneisen_parameter": 1.1, "slope_cm-1_per_GPa": 5.1, "kinetic_energy_and_motion": "Se 100%"}, {"frequency_cm-1": 211, "symmetry": "Eu", "allowed_in": "infrared", "gruneisen_parameter": 1.06, "slope_cm-1_per_GPa": 5.6, "kinetic_energy_and_motion": "Cr 71%, Se 28%; stretches Cr–Se"}, {"frequency_cm-1": 216, "symmetry": "Eu", "allowed_in": "infrared", "gruneisen_parameter": 0.73, "slope_cm-1_per_GPa": 4.0, "kinetic_energy_and_motion": "Mn 42%, Cr 31%, Se 27%; stretches Mn–Se and Cr–Se"}, {"frequency_cm-1": 223, "symmetry": "A1u", "allowed_in": "neither Raman nor infrared", "gruneisen_parameter": 0.87, "slope_cm-1_per_GPa": 4.8, "kinetic_energy_and_motion": "Cr 78%, Se 22%; stretches Cr–Se"}, {"frequency_cm-1": 226, "symmetry": "Eu", "allowed_in": "infrared", "gruneisen_parameter": 1.08, "slope_cm-1_per_GPa": 6.1, "kinetic_energy_and_motion": "Cr 68%, Se 32%; stretches Cr–Se"}, {"frequency_cm-1": 227, "symmetry": "A2u", "allowed_in": "infrared", "gruneisen_parameter": 1.09, "slope_cm-1_per_GPa": 6.2, "kinetic_energy_and_motion": "Cr 39%, Se 35%, Mn 26%; stretches Cr–Se and Mn–Se"}, {"frequency_cm-1": 255, "symmetry": "A2u", "allowed_in": "infrared", "gruneisen_parameter": 0.86, "slope_cm-1_per_GPa": 5.5, "kinetic_energy_and_motion": "Cr 68%, Se 32%; stretches Cr–Se"}, {"frequency_cm-1": 264, "symmetry": "Eu", "allowed_in": "infrared", "gruneisen_parameter": 0.66, "slope_cm-1_per_GPa": 4.4, "kinetic_energy_and_motion": "Cr 41%, Mn 34%, Se 25%; stretches Cr–Se and Mn–Se"}, {"frequency_cm-1": 265, "symmetry": "A2u", "allowed_in": "infrared", "gruneisen_parameter": 0.72, "slope_cm-1_per_GPa": 4.8, "kinetic_energy_and_motion": "Mn 47%, Cr 27%, Se 26%; stretches Mn–Se and Cr–Se"}], "bulk_modulus_GPa": 40, "percent_change_of_axes_for_1_percent_of_volume": {"a": 0.19, "c": 0.61}}, "ground_state": {"method": "r²SCAN+rVV10", "program": "dft", "energy_above_hull_meV_per_atom": 35, "magnetic_order": "ferromagnetic"}, "notes_on_the_results": {"notes": ["If it's really a metal, free electrons largely hide the infrared lines.", "Its harmonic spectrum, by frozen waves, has a mode of 53i cm⁻¹ at q = (0, 0, 3/2), so the crystal may distort at 0 K, and all of this is for the undistorted structure. r²SCAN can invent an imaginary mode in a magnetic metal: in our test it gave a stable ferromagnet (hcp Co) a large one, in two programs."]}, "run_times": {"this_property": ["r²SCAN+rVV10 relaxation in a fixed cell, 7 runs (12 atoms, 7×7×7 k-mesh, spin-polarised): from 19 s (1 step) to 42 s (3 steps) on 16 vCPUs (AMD EPYC), summing to 3.3 min.", "r²SCAN+rVV10 finite-difference Γ-point phonons with their ground state, 3 runs (12 atoms, 7×7×7 k-mesh, spin-polarised): 19 to 21 min each on 16 vCPUs (Intel Xeon), summing to 60 min.", "Together these used 17 vCPU-hours."]}}